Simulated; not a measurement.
{"material": "amorphous Si₆₅La₃₅ oxide", "family": "silicate, aluminate and oxynitride glasses", "design": {"Al": 0, "Mg": 0, "Sr": 0, "La": 35, "Y": 0, "Sc": 0, "Ta": 0, "Ti": 0, "nitrogen": 0}, "nominal_atomic_percent": {"Si": 23.01, "La": 12.39, "O": 64.6}, "method": "A learned potential (a NEP fitted to r²SCAN) cooled 16 melts of about 401 atoms from 3850 K at 7 K/ps in LAMMPS. Anions were kept from pairing in the melts, and any percentage of N in the name is of the anions. The densities and neighbours are the potential's, at 300 K, over the 16 that stayed amorphous. The mean coordination counts the anions around a cation, which lie within 3.2 Å of La and 2.1 Å of Si. The neighbours are counted in the same way. The rest are means over small cells, which the potential quenched faster. r²SCAN in the DFT code relaxed the atoms without spin, in a cell whose volume the potential had set, and HSE06 was run on the result. A gap lies between a cell's highest filled and lowest empty levels at Γ, so tail and defect states count. The formation energy is from the elements' crystals and O₂ and N₂ molecules, with no correction. The quench is many orders of magnitude faster than any real melt's, and the glass has no hydrogen or pores, so a deposited film may be denser or lighter. This composition may crystallise or unmix when it is really melted.", "check_against_measurements": {"summary": "This method's density was compared with 56 measurements on bulk silicate, aluminate and oxynitride glasses, of which 23 were new after the potential's last refit. It was 4% low on average and 11% low at worst, in the only glass with Ta, and a change between two glasses was off by 3.7% (root mean square). Only one glass had Ti, and every one with nitrogen also had Mg, Sr, Sc, Y or La. The number density is the same quantity over the known mean mass, so it has the same errors. No deposited film was compared, and nor was any gap, formation energy or coordination number.", "properties": {"density": {"bar": "met", "least_change_taken_as_resolved": "8%"}, "number density": {"bar": "met", "least_change_taken_as_resolved": "8%"}}}, "density_g_per_cm3": {"mean": 3.79, "standard_error": 0.012}, "atoms_per_nm3": {"mean": 67.094, "standard_error": 0.194}, "mean_coordination": {"mean": 5.065, "standard_error": 0.011}, "formation_energy_ev_per_atom": {"mean": -3.21, "standard_error": 0.003}, "r2scan_gap_ev": {"mean": 4.433, "standard_error": 0.095}, "hse06_gap_ev": {"mean": 5.723, "standard_error": 0.048}, "each_glass_density_g_per_cm3": [3.744, 3.852, 3.809, 3.857, 3.736, 3.807, 3.748, 3.787, 3.82, 3.85, 3.758, 3.688, 3.789, 3.813, 3.762, 3.813], "neighbours": {"La": {"O": {"number": 7.039, "distance_angstrom": 2.567}}, "Si": {"O": {"number": 4.001, "distance_angstrom": 1.632}}}, "small_cells": {"asked": 6, "relaxed": 6, "with_hse06": 6, "whose_relaxation_ended_early": 0, "with_crystalline_order": 0}, "run_times": ["a learned potential's quench at 7 K/ps in LAMMPS, 4 melts to a run, 4 runs (401 to 404 atoms): 3,868 to 3,983 s each on 4 vCPUs (AMD EPYC).", "a learned potential's quench of 6 small cells in LAMMPS (79 atoms): 225 s on 4 vCPUs (AMD EPYC).", "r²SCAN relaxation, 6 runs (79 to 82 atoms): 27 to 61 s each on 16 vCPUs (AMD EPYC, Intel Xeon).", "r²SCAN single point, 6 runs (79 to 82 atoms): 8 to 36 s each on 16 vCPUs (AMD EPYC, Intel Xeon).", "HSE06 single point, 6 runs (79 to 82 atoms): 58 to 139 s each on 16 vCPUs (AMD EPYC, Intel Xeon)."]}